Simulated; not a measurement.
{"film": "amorphous In–Ga–Zn oxide (In:Ga:Zn = 3:2:1)", "defect": "one added H", "method": "Plane-wave PAW DFT in VASP 6.6.1, with the potentials In_d, Ga_d_GW, Zn, O and H, at 450 eV, in a periodic amorphous cell of about 72 metal atoms, made self-consistent at the one k-point (¼, ¼, ¼). Each run begins with a rough one in PBEsol, which in a charged cell gives a BRMIX warning, as it starts from neutral atoms. Every run is a single point at a structure that r²SCAN relaxed in our DFT code, in a cell that a learned potential had quenched. A defect's structure is a minimum from a search about one site. It needn't be the lowest there, nor its charge the stable one. The cell has one defect for about 100 O, and a uniform background cancels any charge. Its O are matched to the perfect film's by the least movement, which also names any vacant site, and a distance from the defect is from the nearest of that site and its H. r²SCAN and LAK are meta-GGAs, and HSE06 is a screened hybrid. A quadrupole coupling, as NMR sees it, is C_Q = eQV_zz/h, where V_zz is the largest principal value in size of the electric field gradient at the nucleus, with the atoms at rest and no spin. η is that tensor's asymmetry, from 0 to 1, and near 1 the sign of C_Q means little. Q is 2.85783 for ²H, −25.58 for ¹⁷O, 772 for ¹¹⁵In, 107 for ⁷¹Ga and 122 for ⁶⁷Zn, in mb (Pyykkö, Mol. Phys. 116, 1328, 2018), the last good to 8%. The cores are frozen, so their polarisation is left out. The atoms described are any H, any hydroxyl's O, the nearest metal to any H on metal and, where electrons are trapped, the nearby metal or pair of metals whose spheres gain most s electrons in r²SCAN. Beside an H, those must also match the metals that hold the electrons in our DFT code. If that leaves no O or no metal, the most changed one is added, which is that within 4 Å whose 1s level the defect moves most, up or down. In, Ga and Zn count as bonded to O within 2.65, 2.35 and 2.5 Å, and to H within 2.45, 2.2 and 2.25, and H to O within 1.3.", "film's_making": "The film is modelled by 8 cubic, periodic and stoichiometric cells of 174 atoms, with no surface and no hydrogen of their own. A learned potential cooled each from a melt, at 10 K/ps from 1,900 to 700 K, at no pressure. r²SCAN relaxed the cells to zero pressure, though a cube keeps a shear stress of about 1 GPa, and aged them: it put a vacancy (neutral, and +2) or a proton at each O, or a hydride beside each metal atom, relaxed, undid that and relaxed again, and kept any form that was over 0.04 eV lower with no O–O or metal–metal bond. A wider search can still find lower ones. A sputtered or ALD film isn't made so, and its structure may differ.", "known_errors": "Against PySCF's r²SCAN with all electrons in 11 small molecules, the gradients at In, Ga and Zn were on average 10 to 12% too small with the usual potentials, and 2 to 4% with semicore ones, which free the next s and p shells. With either they were about 4% too small at O, and 3% too large at H. In four cells of amorphous InGaZnO₄, semicore potentials raised In's by 10%, Ga's by 9% and Zn's by 4%. No value here is corrected for that. In five defects' cells with the usual potentials, a cutoff of 600 eV or four k-points moved an element's in r²SCAN by under 1% on average. No larger cell was tried, and no second code has repeated a film.", "lab_check": "Against seven measured couplings of Zn, Ga and O in crystalline oxides and hydroxides, r²SCAN's median miss was 20%, which misses our bar of 15%, LAK's 20% and HSE06's 18%. r²SCAN's were 20 to 26% too small at three Ga, 43% at the one Zn, and up to 17% too large at three O. With semicore potentials, which we tried afterwards, its median miss was 18%. We found none at In or H, or in a film.", "series": "Quadrupole couplings: added H atoms in amorphous In–Ga–Zn oxide (In:Ga:Zn = 3:2:1)", "cell": {"name": "cell 3, site 118", "atoms_with_no_defect": "In36 Ga24 Zn12 O102", "side_Å": 12.99, "film's_density_g/cm³": 6.15}, "charge": "−1", "hydrogen_is": "a hydroxyl", "atoms_within_4_Å_of_the_defect_or_described_below,_by_their_numbers_in_this_cell,_xyz_in_Å": "H 174: 0.00 0.00 0.00; O 161: 0.62 0.19 0.74; O 152: -0.94 -0.31 -1.68; Ga 36: 0.29 1.62 1.81; O 168: -0.50 -2.11 1.73; O 104: -0.19 2.52 -1.15; In 29: 1.46 -1.48 1.90; In 2: -2.86 -0.55 -0.76; O 79: -2.74 -0.07 1.27; O 74: 2.76 -0.47 -1.17; In 18: -0.15 1.34 -2.87; Ga 57: -0.70 -2.01 -2.38; O 118: 0.29 -3.01 -1.11; O 108: -1.40 2.18 2.15; O 99: 1.50 2.82 1.21; Ga 41: -2.12 -1.41 2.30; O 95: -2.35 -2.61 -1.07; Ga 42: 2.33 -0.43 -2.96; In 3: -1.22 -3.65 0.43; O 148: 0.74 -1.20 -3.61; Ga 54: -1.56 3.61 -0.55; In 35: 1.81 3.45 -0.79; In 1: 3.94 -0.36 2.51", "about_this_form": ["In r²SCAN this form's highest filled level lies over the conduction edge or within 0.3 eV of it, so in a larger cell the band may take its electrons.", "Its H is bonded as at charge +1, and metals nearby trap the two further electrons. Except in Ga-rich films with no In, such forms nearly always lie over their site's form at +1 in HSE06, even with the Fermi level at the conduction edge.", "The film doesn't go back once this defect is undone, so its changes include a lasting rearrangement."], "nuclei": [{"nucleus": "²H of atom 174", "is": "a hydroxyl's H", "neighbours_(and_how_many_O_each_metal_has)": "nearest O at 0.979 and 1.95 Å; its O has Ga at 1.82 Å (4 O), In at 2.20 Å (4 O)", "C_Q_MHz": {"r²SCAN": 0.253, "LAK": 0.253, "HSE06": 0.254}, "η": {"r²SCAN": 0.06, "LAK": 0.06, "HSE06": 0.06}}, {"nucleus": "¹⁷O of atom 161", "is": "a hydroxyl's O", "neighbours_(and_how_many_O_each_metal_has)": "Ga at 1.82 Å (4 O), In at 2.20 Å (4 O); H at 0.979 Å", "from_the_defect_Å": 0.98, "in_the_perfect_film": "Ga at 1.87 Å (4 O), Zn at 2.14 Å (4 O), In at 2.14 Å (6 O), In at 2.21 Å (6 O)", "moved_from_there_Å": 1.57, "in_the_perfect_film_in_r²SCAN": {"C_Q_MHz": -2.83, "η": 0.98}, "C_Q_MHz": {"r²SCAN": 6.94, "LAK": -6.84, "HSE06": 7.03}, "η": {"r²SCAN": 0.95, "LAK": 0.97, "HSE06": 0.95}}, {"nucleus": "¹¹⁵In of atom 1", "is": "a metal with a share of the trapped electrons", "neighbours": "O at 2.15, 2.21, 2.28 and 2.58 Å; nearest metal In at 2.79 Å", "from_the_defect_Å": 4.69, "in_the_perfect_film": "O at 2.11, 2.12, 2.20, 2.21, 2.24 and 2.64 Å; nearest metal Zn at 3.07 Å", "moved_from_there_Å": 0.4, "s_electrons_gained_in_r²SCAN": 0.16, "in_the_perfect_film_in_r²SCAN": {"C_Q_MHz": 268, "η": 0.87}, "C_Q_MHz": {"r²SCAN": -182, "LAK": -184, "HSE06": -194}, "η": {"r²SCAN": 0.73, "LAK": 0.8, "HSE06": 0.74}}, {"nucleus": "¹¹⁵In of atom 29", "is": "a metal with a share of the trapped electrons", "neighbours": "O at 2.07, 2.17, 2.20 and 2.27 Å; nearest metal In at 2.79 Å", "from_the_defect_Å": 2.82, "in_the_perfect_film": "O at 2.07, 2.14, 2.16, 2.24, 2.25 and 2.62 Å; nearest metal Ga at 3.10 Å", "moved_from_there_Å": 1.21, "s_electrons_gained_in_r²SCAN": 0.14, "in_the_perfect_film_in_r²SCAN": {"C_Q_MHz": 208, "η": 0.55}, "C_Q_MHz": {"r²SCAN": -342, "LAK": -355, "HSE06": -363}, "η": {"r²SCAN": 0.97, "LAK": 0.92, "HSE06": 0.95}}], "other_atoms_within_4_Å": {"columns": "the atom (and its neighbours), its distance from the defect in Å, C_Q in MHz in the perfect film in r²SCAN, the same here in r²SCAN, LAK and HSE06, and η here in r²SCAN", "rows": ["O 152 (In2Ga) 1.95 4.60 3.77 3.50 3.99 0.48", "Ga 36 (4 O) 2.44 -17.6 21.8 21.8 22.4 0.59", "O 168 (In2Ga) 2.77 4.94 5.43 5.11 5.64 0.28", "O 104 (In2Ga) 2.78 5.76 5.61 5.32 5.79 0.71", "In 2 (5 O) 3.01 154 100 99 103 0.17", "O 79 (In2Ga) 3.02 6.06 6.42 5.98 6.65 0.34", "O 74 (Ga2Zn, was InGa2Zn) 3.04 2.74 -3.75 -3.57 -3.86 0.88", "In 18 (5 O) 3.17 220 204 203 214 0.75", "Ga 57 (5 O) 3.19 -25.4 -23.4 23.7 -24.3 1.00", "O 118 (InGa2, was In2Ga2) 3.22 3.90 4.82 4.50 5.06 0.31", "O 108 (In2Ga, was In2Ga2) 3.37 5.08 -4.92 -4.67 -5.09 0.73", "O 99 (In2Ga) 3.42 4.44 3.42 3.12 3.61 0.78", "Ga 41 (4 O, was 5 O) 3.43 18.0 19.1 19.2 20.0 0.85", "O 95 (In3Ga) 3.68 1.83 2.28 2.12 2.44 0.14", "Ga 42 (4 O) 3.79 15.6 17.9 17.7 18.4 0.09", "In 3 (6 O) 3.87 265 189 186 198 0.22", "O 148 (Ga3) 3.88 4.84 5.11 4.90 5.22 0.62", "Ga 54 (4 O) 3.97 13.3 16.0 16.1 16.5 0.79", "In 35 (5 O) 3.97 -265 222 219 232 0.72"]}, "run_times": ["r²SCAN ground state, with core levels and field gradients, in VASP, 2 runs (174 to 175 atoms): 830 to 928 s each on 16 vCPUs (AMD EPYC).", "LAK ground state, with core levels and field gradients, in VASP (175 atoms): 725 s on 16 vCPUs (AMD EPYC).", "HSE06 ground state, with core levels and field gradients, in VASP (175 atoms): 2,788 s on 16 vCPUs (Intel Xeon)."]}